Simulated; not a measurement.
{"what": "The passage of one Cr atom through monolayer 1H-MoTe₂ with no defect.", "series": ["Metals through monolayer 1H-MoTe₂ with no defect (the metal changes)", "Cr through openings in monolayer 1H-MoTe₂ (the opening changes)", "Cr through sheets with no defect (the sheet changes)"], "method": "Plane-wave PAW DFT in our DFT code, with a smooth cutoff about 480 eV, Gaussian smearing of 0.01 eV, a dipole correction and a search for lower electronic states at each minimum and top. Structures, and every value that names no other method, are from r²SCAN+rVV10 on Γ alone, at its own lattice constant. The values of HSE06+rVV10, rev-vdW-DF2, RPBE are single points at those structures, and not their own minima or saddles. HSE06's rVV10 has our DFT code's own fitted damping. RPBE has no dispersion. Each value under energies includes the change that r²SCAN+rVV10 gave on a Γ-centred 3×3 k-mesh. The periodic cell is neutral, with one guest, and the sheet free-standing, with no substrate, metal film or field. Energies are static, with no zero-point or thermal terms, and with collinear spin and no spin–orbit coupling.", "search": "The learned potential PET-MAD-S 1.6 proposed the structures: it dropped the atom on up to ten spots of each face (or of one, where they're alike) and put it at 16 random places in the sheet, all within 2.6 Å of the cell's middle. The minima and tops given here were then relaxed in r²SCAN+rVV10, with every atom free and the cell fixed, the tops by a climbing elastic band. The atom was also dropped on any of the usual sites that those lacked in r²SCAN+rVV10 itself. The path is the lowest over all those hops, which may be joined through copies by symmetry. Hops that looked far lower than the highest weren't climbed. No path was tried on which the atom stays behind in place of one of the sheet's, so a lower route may exist.", "lab_check": "The barriers are unchecked, as we found no measured one for a metal's passage through a known opening. Against related measurements, mostly on supported sheets or bulk crystals, r²SCAN+rVV10 missed two of our marks. Taking a top under the free atom's energy plus 0.3 eV as passable, it gave 4 of 5 reported outcomes (3 of them inferred with DFT's help), but not the only one that was blocked, Au at bilayer silica. For K on graphene it gave a binding 46% (0.46 eV) stronger, and a height just over 7% lower, than those on graphite, against marks of 25% and 7%. It met our marks on 6 bond lengths in graphene's holes (1.2% off on average; 4 are EXAFS fits of N-doped carbon powders) and on adatoms' sites and magnetism (5 of 6 right, but not Co's site).", "known_errors": "The search can miss a lower path or minimum. A second one, with other random starts and twice the effort, moved 5 of 58 random cases' barriers by over 0.1 eV: one down by 0.4 eV (53%), and four up by 8 to 14%. Another learned potential led DFT to a barrier over 0.1 eV lower in 2 of 27 (by 4 to 5%), and to such a deeper minimum in 1 of 28 (by 7% of its binding). Cells about twice as large moved 10 barriers by 0.05 eV on average (1.5% of their mean, but 45% of the smallest), and their binding energies by up to 7%, though the cases that depend most on the k-mesh weren't among them. In 4 cases VASP, on the same structures, differed by up to 0.02 eV in the barrier (at most 8%) and up to 0.13 eV in the binding energy (29% of that one).", "definitions": "A minimum counts if the guest has pulled none of the sheet's atoms from its place, or else only where no other was found. A landing is the lowest such one that an atom dropped from that side relaxed into, which can lie within the sheet, or at which the proposed paths stopped at over 2.3 Å from the middle on that side, if the way from there has the same top. A barrier is the path's top over that landing, so it leaves out the energy to get away again afterwards. The binding energy is the free atom's and the empty sheet's, less that of the deepest minimum that counts, which needn't lie on the path. A height is over the sheet's middle plane, as that lies about the atom. The solid metal is antiferromagnetic bcc Cr.", "doubts": ["Some of these results are doubtful; see the notes after them."], "empty_sheet": {"cell": "Mo21Te42", "unstrained_lattice_constant_A": 3.54, "faces_are_alike": true, "widest_straight_channel_radius_to_the_nuclei_A": 2.04, "cell_moment_muB": {"r²SCAN+rVV10": 0.0, "HSE06+rVV10": 0.0, "rev-vdW-DF2": 0.0, "RPBE": 0.0}, "highest_filled_and_lowest_empty_level_from_the_upper_vacuum_eV": {"r²SCAN+rVV10": [-5.07, -3.9], "HSE06+rVV10": [-5.31, -3.77]}}, "free_atom_moment_muB": {"r²SCAN+rVV10": 6.0, "HSE06+rVV10": 6.0, "rev-vdW-DF2": 6.0, "RPBE": 6.0}, "outcome": "A trap lies on the path, out of which the atom has to climb about 2.5 eV in r²SCAN+rVV10, more than the barrier from above. In r²SCAN+rVV10 the cell's moment is 6 μB at the upper landing and 4 at the top, so the barrier assumes that the spin changes freely on the way.", "energies": {"barrier_from_above_eV": {"r²SCAN+rVV10": 1.51, "HSE06+rVV10": 1.4, "rev-vdW-DF2": 1.26, "RPBE": 1.48}, "binding_energy_eV": {"r²SCAN+rVV10": 2.14, "HSE06+rVV10": 1.83, "rev-vdW-DF2": 2.73, "RPBE": 1.88}, "top_over_the_free_atom_eV": {"r²SCAN+rVV10": 0.38, "HSE06+rVV10": 0.29, "rev-vdW-DF2": 0.16, "RPBE": 0.83}, "top_over_the_deepest_minimum_eV": {"r²SCAN+rVV10": 2.52, "HSE06+rVV10": 2.12, "rev-vdW-DF2": 2.89, "RPBE": 2.7}, "deepest_minimum_over_the_solid_metal_eV": {"r²SCAN+rVV10": 1.61}, "top_over_the_solid_metal_eV": {"r²SCAN+rVV10": 4.13}}, "agreement": {"barrier_from_above": "The 4 functionals span 0.25 eV (17% of r²SCAN+rVV10's value), and agree on the sign.", "binding_energy": "The 4 functionals span 0.90 eV (42% of r²SCAN+rVV10's value), and agree on the sign.", "top_over_the_free_atom": "The 4 functionals span 0.67 eV (176% of r²SCAN+rVV10's value), and agree on the sign."}, "landing_from_above": {"height_A": 3.53, "nearest_neighbours_A": {"Te": [2.75, 2.75, 2.75]}, "guest_hirshfeld_moment_muB": 4.79, "guest_bader_charge_e": 0.5, "largest_move_of_a_sheet_atom_A": 0.07, "cell_moment_muB": {"r²SCAN+rVV10": 6.0, "HSE06+rVV10": 6.0, "rev-vdW-DF2": 6.0, "RPBE": 6.0}, "highest_filled_and_lowest_empty_level_from_the_upper_vacuum_eV": {"r²SCAN+rVV10": [-4.13, -3.82], "HSE06+rVV10": [-4.13, -3.57]}}, "deepest_minimum": {"height_A": -0.0, "nearest_neighbours_A": {"Mo": [2.43, 2.43, 2.43], "Te": [2.69, 2.69, 2.69, 2.69, 2.69, 2.69]}, "guest_hirshfeld_moment_muB": 1.95, "guest_bader_charge_e": 0.62, "largest_move_of_a_sheet_atom_A": 0.39, "cell_moment_muB": {"r²SCAN+rVV10": 2.0, "HSE06+rVV10": 2.0, "rev-vdW-DF2": 2.0, "RPBE": 2.0}, "highest_filled_and_lowest_empty_level_from_the_upper_vacuum_eV": {"r²SCAN+rVV10": [-4.53, -4.16], "HSE06+rVV10": [-5.11, -4.09]}}, "top_of_the_path": {"height_A": 1.63, "nearest_neighbours_A": {"Te": [2.45, 2.45, 2.45], "Mo": [2.69, 2.84, 2.84]}, "guest_hirshfeld_moment_muB": 3.57, "guest_bader_charge_e": 0.58, "largest_move_of_a_sheet_atom_A": 0.48, "cell_moment_muB": {"r²SCAN+rVV10": 4.0, "HSE06+rVV10": 4.0, "rev-vdW-DF2": 2.0, "RPBE": 4.0}, "highest_filled_and_lowest_empty_level_from_the_upper_vacuum_eV": {"r²SCAN+rVV10": [-4.56, -3.91], "HSE06+rVV10": [-4.99, -3.81]}, "energy_of_bending_the_sheet_alone_eV": 2.24}, "path": {"about": "From above to below, in r²SCAN+rVV10, without the finer mesh. Energies count from the landing from above, and the images' include the smearing's entropy.", "steps": [{"minimum_eV": 0.0, "height_A": 3.53, "nearest_neighbours_A": {"Te": [2.75, 2.75, 2.75]}}, {"hop": "climbed", "top_eV": 1.46, "images_height_A": [3.53, 3.87, 3.86, 3.49, 2.45, 1.63, 0.8, 0.25, -0.0], "images_eV": [0.0, 0.2, 0.18, 0.22, 1.11, 1.47, 0.28, -0.81, -1.09], "images_cell_moment_muB": [6.0, 6.0, 6.0, 6.0, 6.0, 6.0, 2.0, 2.0, 2.0]}, {"minimum_eV": -1.09, "height_A": -0.0, "nearest_neighbours_A": {"Mo": [2.43, 2.43, 2.43], "Te": [2.69, 2.69, 2.69, 2.69, 2.69, 2.69]}}, {"hop": "a copy of another by symmetry", "top_eV": 1.46, "images_height_A": [0.0, -0.25, -0.8, -1.63, -2.45, -3.49, -3.86, -3.87, -3.53], "images_eV": [-1.09, -0.81, 0.28, 1.47, 1.11, 0.22, 0.18, 0.2, 0.0], "images_cell_moment_muB": [2.0, 2.0, 2.0, 6.0, 6.0, 6.0, 6.0, 6.0, 6.0]}, {"minimum_eV": 0.0, "height_A": -3.53, "nearest_neighbours_A": {"Te": [2.75, 2.75, 2.75]}}]}, "structures": {"about": "Cartesian positions in Å, from r²SCAN+rVV10, of the guest and of 24 of the sheet's atoms about its way.", "cell": [[15.928, 3.065, 0.0], [-10.619, 12.261, 0.0], [0.0, 0.0, 18.0]], "empty": ["Mo 0.00 2.04 0.00", "Te 1.77 1.02 1.80", "Te 1.77 1.02 -1.80", "Te 0.00 4.09 1.80", "Te 0.00 4.09 -1.80", "Mo 5.31 -1.02 0.00", "Mo 3.54 2.04 0.00", "Te 5.31 1.02 1.80", "Te 5.31 1.02 -1.80", "Te -3.54 -2.04 1.80", "Te -3.54 -2.04 -1.80", "Mo 0.00 -4.09 0.00", "Te 1.77 -5.11 1.80", "Te 1.77 -5.11 -1.80", "Mo -1.77 -1.02 0.00", "Te 0.00 -2.04 1.80", "Te 0.00 -2.04 -1.80", "Mo -3.54 2.04 0.00", "Te -1.77 1.02 1.80", "Te -1.77 1.02 -1.80", "Mo 3.54 -4.09 0.00", "Mo 1.77 -1.02 0.00", "Te 3.54 -2.04 1.80", "Te 3.54 -2.04 -1.80"], "landing_from_above": ["Cr 1.77 -1.02 3.58", "Mo -0.03 2.05 0.01", "Te 1.77 1.09 1.82", "Te 1.77 1.01 -1.76", "Te -0.01 4.10 1.79", "Te -0.01 4.08 -1.80", "Mo 5.33 -0.99 0.01", "Mo 3.57 2.05 0.00", "Te 5.33 1.03 1.81", "Te 5.31 1.02 -1.80", "Te -3.56 -2.04 1.79", "Te -3.53 -2.04 -1.80", "Mo 0.01 -4.12 0.01", "Te 1.77 -5.13 1.81", "Te 1.77 -5.11 -1.80", "Mo -1.79 -1.00 0.00", "Te -0.06 -2.08 1.82", "Te 0.01 -2.04 -1.76", "Mo -3.54 2.04 -0.01", "Te -1.79 1.03 1.81", "Te -1.77 1.02 -1.80", "Mo 3.53 -4.12 0.00", "Mo 1.77 -1.02 0.06", "Te 3.60 -2.08 1.82", "Te 3.53 -2.04 -1.76"], "deepest_minimum": ["Cr 0.00 0.00 0.00", "Mo 0.00 2.43 0.00", "Te 1.78 1.03 1.74", "Te 1.77 1.03 -1.73", "Te 0.00 4.24 1.92", "Te 0.00 4.24 -1.91", "Mo 5.32 -1.04 0.00", "Mo 3.59 2.08 0.00", "Te 5.31 1.01 1.80", "Te 5.30 1.01 -1.80", "Te -3.67 -2.12 1.91", "Te -3.68 -2.12 -1.92", "Mo 0.00 -4.15 0.00", "Te 1.79 -5.12 1.80", "Te 1.79 -5.11 -1.79", "Mo -2.10 -1.22 0.00", "Te 0.01 -2.05 1.74", "Te 0.00 -2.05 -1.74", "Mo -3.59 2.07 0.00", "Te -1.78 1.02 1.73", "Te -1.78 1.02 -1.74", "Mo 3.58 -4.09 0.00", "Mo 2.11 -1.21 0.00", "Te 3.68 -2.12 1.92", "Te 3.67 -2.12 -1.91"], "top_of_the_path": ["Cr 0.05 -0.03 1.81", "Mo 0.02 2.29 0.16", "Te 2.12 1.26 2.02", "Te 1.74 1.00 -1.55", "Te 0.00 4.27 1.92", "Te -0.01 4.09 -1.81", "Mo 5.32 -1.04 0.01", "Mo 3.65 2.12 0.01", "Te 5.41 1.04 1.77", "Te 5.30 1.00 -1.82", "Te -3.69 -2.14 1.93", "Te -3.53 -2.06 -1.81", "Mo 0.00 -4.22 0.01", "Te 1.83 -5.22 1.76", "Te 1.78 -5.08 -1.84", "Mo -1.96 -1.18 0.16", "Te 0.00 -2.47 2.02", "Te 0.02 -2.01 -1.55", "Mo -3.65 2.10 -0.01", "Te -2.08 1.19 1.92", "Te -1.71 0.98 -1.56", "Mo 3.56 -4.07 0.00", "Mo 1.94 -1.11 0.23", "Te 3.69 -2.13 1.93", "Te 3.52 -2.02 -1.77"]}, "notes_on_the_results": {"doubts": ["The top is a crossing of two electronic states, and not a smooth saddle. Other functionals would put that crossing elsewhere, so their single points there are probably too low."]}, "run_times": ["relaxation with r²SCAN+rVV10 in our DFT code (3 atoms): 9 s on 8 vCPUs (AMD EPYC).", "starting structures, relaxed by the learned potential PET-MAD-S 1.6 (63 atoms): 33 s on 4 vCPUs (AMD EPYC).", "r²SCAN+rVV10 relaxations in our DFT code, with searches for lower electronic states, 7 runs (63 to 64 atoms): 117 to 421 s each on 16 vCPUs (AMD EPYC).", "a search for resting places and paths, by the learned potential PET-MAD-S 1.6 (64 atoms): 125 s on 8 vCPUs (AMD EPYC).", "r²SCAN+rVV10 climbing elastic band in our DFT code, with a search for lower electronic states at its top (64 atoms): 3,521 s on 16 vCPUs (AMD EPYC).", "single points in our DFT code, with searches for lower electronic states, by r²SCAN+rVV10, rev-vdW-DF2, RPBE, 5 runs (1 to 64 atoms): 35 to 1,406 s each on 16 vCPUs (AMD EPYC, Intel Xeon).", "HSE06+rVV10 single point in our DFT code, started from r²SCAN+rVV10's, with searches for lower electronic states, 5 runs (1 to 64 atoms): 17 to 89 s each on one H200.", "single points in our DFT code, with searches for lower electronic states, by r²SCAN+rVV10 (63 atoms): 364 s on 16 vCPUs (AMD EPYC).", "r²SCAN+rVV10 relaxation of the solid metal in our DFT code (2 atoms): 10 s on 8 vCPUs (AMD EPYC)."]}